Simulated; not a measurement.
{"material": "amorphous Zr₆₄Al₁₇Sr₁₄La₅ oxynitride with 38% N", "nominal_atomic_percent": {"Al": 6.88, "La": 2.02, "N": 22.62, "O": 36.9, "Sr": 5.67, "Zr": 25.9}, "how_its_cells_were_made": "The learned potential PET-MAD-S 1.6 cooled 6 melts of about 102 atoms (starting temperature 3800 to 4200 K) at 84 to 93 K/ps, with its pressure corrected to DFT's, to 45% of their starting temperature, and then to 300 K in a few ps. VASP, in r²SCAN+rVV10 without spin, then relaxed each glass's atoms and volume at 0 K. Springs kept the hot anions from pairing. So fast a quench leaves more disorder than a real glass has, and the composition may really crystallise or unmix.", "cell": "Number 2 of 6. One cell's values scatter about the glass's.", "atoms_in_the_cell": {"Al": 7, "La": 2, "N": 23, "O": 37, "Sr": 6, "Zr": 26}, "structure": {"method": "A learned potential's quench, last relaxed in r²SCAN+rVV10 by our DFT code.", "cubic_cell_side_angstrom": 11.317, "positions_angstrom": {"Al": [[0.52, 1.1, 9.75], [4.28, 9.42, 6.13], [6.35, 10.67, 7.18], [1.75, 10.69, 1.13], [2.27, 7.98, 1.74], [7.42, 8.49, 5.22], [5.62, 1.67, 10.27]], "La": [[8.17, 5.27, 5.97], [9.98, 0.21, 1.12]], "N": [[4.46, 10.99, 7.15], [10.1, 6.98, 2.44], [10.8, 2.41, 2.35], [0.93, 4.24, 7.74], [1.77, 8.23, 3.56], [7.07, 9.95, 8.76], [3.43, 5.71, 9.81], [3.11, 2.22, 7.0], [6.27, 5.65, 0.05], [8.19, 7.46, 6.59], [1.53, 11.11, 8.53], [3.55, 4.8, 7.15], [2.11, 0.53, 2.54], [2.15, 5.56, 4.48], [9.48, 4.55, 7.9], [3.61, 7.74, 6.35], [10.55, 1.35, 8.34], [7.99, 1.77, 3.74], [4.95, 7.99, 9.43], [3.62, 6.66, 1.78], [0.17, 3.59, 5.15], [4.58, 3.78, 2.81], [8.97, 9.44, 4.84]], "O": [[4.78, 2.73, 9.11], [10.7, 2.03, 10.89], [2.36, 3.32, 1.23], [10.72, 11.19, 3.75], [0.83, 11.23, 11.11], [7.8, 0.3, 6.7], [9.52, 10.57, 10.4], [7.3, 1.44, 9.72], [4.63, 0.19, 10.11], [0.13, 7.42, 7.83], [6.09, 9.47, 5.85], [10.93, 6.85, 5.26], [0.59, 9.37, 5.73], [5.49, 1.97, 5.86], [3.05, 9.5, 1.19], [4.92, 1.05, 3.5], [2.57, 2.57, 4.21], [3.57, 10.2, 4.67], [9.89, 6.82, 10.23], [9.34, 4.68, 4.01], [7.08, 4.45, 2.85], [0.39, 9.82, 1.95], [1.58, 0.46, 5.42], [6.58, 7.75, 3.86], [6.06, 5.46, 7.86], [1.98, 2.19, 9.87], [9.86, 4.46, 0.85], [8.81, 9.59, 1.92], [5.05, 2.18, 0.57], [1.1, 7.62, 0.43], [0.6, 4.84, 10.43], [6.12, 4.31, 5.44], [7.7, 2.81, 0.91], [10.08, 9.96, 7.74], [10.38, 1.33, 5.75], [0.8, 5.17, 2.01], [5.96, 8.75, 0.58]], "Sr": [[4.89, 6.19, 4.48], [5.11, 9.75, 2.71], [0.19, 9.1, 9.82], [7.6, 7.21, 1.75], [8.75, 3.4, 10.16], [7.56, 7.17, 9.06]], "Zr": [[3.29, 0.82, 8.54], [5.12, 3.55, 7.22], [1.74, 7.47, 5.42], [8.88, 0.3, 4.91], [10.16, 8.92, 3.09], [6.14, 2.73, 4.07], [3.72, 0.95, 5.4], [0.28, 11.21, 7.01], [8.88, 3.34, 2.5], [2.13, 3.89, 5.86], [4.32, 6.55, 8.05], [10.66, 3.06, 7.09], [2.53, 4.03, 9.08], [8.67, 0.02, 8.83], [1.52, 10.26, 3.91], [2.82, 4.95, 2.52], [11.16, 5.46, 3.84], [6.05, 3.98, 1.18], [0.48, 1.82, 4.03], [10.9, 6.35, 0.66], [5.62, 9.7, 10.15], [11.02, 5.69, 8.73], [4.6, 6.79, 11.18], [3.6, 1.96, 2.15], [10.03, 8.36, 6.46], [0.38, 3.35, 0.69]]}}, "density": {"method": "The volume that VASP's r²SCAN+rVV10 gave after the learned potential's quench.", "known_error": "It was 4% from the measured density (root mean square) in 45 oxide glasses and dense films.", "g_per_cm3": 4.9}, "thermal_conductivity": {"method": "Calculated by the harmonic theory of Allen and Feldman, in r²SCAN+rVV10 without spin, by our plane-wave PAW DFT code. That relaxed the cell's atoms again at its volume, to 0.003 eV/Å, and found its force constants by perturbation theory, at 500 eV and Γ. They were interpolated to 4×4×4 wavevectors, with the long-ranged forces of the Born charges. A mode's diffusivity sums its couplings to the others by the heat flux, and we gave that sum's delta function a Gaussian's standard deviation of 1.1 meV, which is four spacings of the lower half of the modes. The modes have Bose–Einstein statistics, and the structure is frozen at every temperature. Anharmonicity, the long free paths of sound waves, any electrons' heat and a film's interfaces are left out.", "known_error": "It usually reads low, and it failed its check on films. For about 55 bulk oxide glasses at room temperature, it gave a median 0.8 of the measured value, and 0.65 to 1.1 for eight in ten. About a quarter of those were measured as diffusivities, which we multiplied by our own heat capacities. For 19 oxide and nitride films the median was 0.8 too, but that range was 0.5 to 1.6, and it predicted the changes between one laboratory's films no better than assuming none. In–Zn and In–Ga–Zn oxides read 0.45 to 0.75, and no oxide of Hf or Zr could be checked. Other temperatures are nearly unchecked, and the cold values can be much lower still, as Si₃N₄'s was at 100 K.", "at_300_k_w_per_m_k": 0.813, "along_x_y_and_z_at_300_k_w_per_m_k": [0.806, 0.817, 0.815], "by_temperature_w_per_m_k": {"100 K": 0.409, "150 K": 0.563, "200 K": 0.674, "250 K": 0.755, "300 K": 0.813, "400 K": 0.885, "500 K": 0.926, "600 K": 0.95}}, "dielectric_response": {"method": "Perturbation theory in r²SCAN+rVV10 by our DFT code, on a shifted 2×2×2 mesh, with the ions' part from the harmonic modes at Γ. One soft mode can dominate that part in a cell.", "known_error": "These weren't themselves checked against measurements. In 356 oxide cells both constants were a median 2% above those of a method in VASP, whose static constant erred by about 25% against measured oxides. That one was 1.6 to 1.8 times too high for five of nine films with much La or Zr, and only 0.4 to 0.6 of the four highest measured constants, those of Nb₂O₅, SrTa₂O₆, LaLuO₃ and a bismuth borate.", "electronic_dielectric_constant": 4.97, "static_dielectric_constant": 21.3, "mean_born_charges_e": {"Al": 2.82, "La": 4.21, "N": -3.1, "O": -2.49, "Sr": 2.61, "Zr": 4.6}}, "run_times": ["r²SCAN+rVV10 relaxation, perturbation theory with a field and Allen–Feldman sums in our DFT code (101 atoms): 545 s on 16 vCPUs (AMD EPYC)."]}